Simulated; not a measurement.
{"formula": "ScNi9Sb2", "space_group": "P4/mmm", "property": "plasma frequency and Fermi velocity", "method": {"name": "r²SCAN", "program": "The DFT code and BoltzTraP2 26.3.1", "known_error": "In our tests on 28 metals, its plasma frequencies missed the measured ones by 13% in the median and were mostly too high, most of all in the magnets Fe and FeSn, at 1.7 and 2.6 times the measured."}, "notes": ["BoltzTraP2 interpolated the bands from 355 irreducible k-points. The sums over the Fermi surface are at 300 K, without spin–orbit coupling. The plasma frequency is Drude's, unscreened. All electrons are taken to have one mean free path λ, which isn't calculated. Correlations that make electrons heavier are left out."], "structure": {"cell": {"a": 3.693, "c": 10.985}, "sites": [["Sc", "1a", 0, 0, 0], ["Ni", "1c", 0.5, 0.5, 0], ["Ni", "2e", 0, 0.5, 0.5], ["Ni", "2h", 0.5, 0.5, 0.3369], ["Ni", "4i", 0, 0.5, 0.1678], ["Sb", "2g", 0, 0, 0.3303]], "relaxed_in": "r²SCAN", "starting_structure": "a calculated one from the Alexandria database"}, "values": {"plasma_frequency_eV": 2.18, "rms_fermi_velocity_1e5_m_per_s": 2.49, "resistivity_times_mean_free_path_1e-16_ohm_m2": 27.3, "lowest_plasma_frequency_eV": 1.38, "highest_plasma_frequency_eV": 2.48, "resistivity_times_mean_free_path_along_best_axis_1e-16_ohm_m2": 21.3, "resistivity_times_mean_free_path_along_worst_axis_1e-16_ohm_m2": 62.9}, "ground_state": {"method": "r²SCAN", "program": "dft", "energy_above_hull_meV_per_atom": 92, "magnetic_order": "none"}, "notes_on_the_results": {"notes": ["The plasma frequency is 2.48 eV in the ab plane and 1.38 along c, with a root mean square of 2.18. On their own k-mesh, these sums have 0.37 states per eV and atom at the Fermi level.", "The resistivity times λ is 21.3 × 10⁻¹⁶ Ω m² in the ab plane and 62.9 along c, with a harmonic mean of 27.3."]}, "run_times": {"this_property": ["r²SCAN single point with band energies (12 atoms, 288 k-points, bands at 60 k-points): 12 s on 4 vCPUs (AMD EPYC).", "r²SCAN single point with band energies, 4 runs (12 atoms, 288 k-points): from 12 s (bands at 140 k-points) to 22 s (bands at 320 k-points) on 16 vCPUs, summing to 71 s.", "BoltzTraP2, band interpolation and Boltzmann transport, 3 runs (12 atoms, 8 bands): from 3 s (60 irreducible k-points) to 5 s (355 irreducible k-points) on 4 vCPUs (AMD EPYC), summing to 12 s.", "Together these used 21 vCPU-minutes."]}}